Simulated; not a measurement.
{"formula": "MoPt2", "space_group": "Immm", "property": "phonon spectrum", "method": {"name": "harmonic phonons by finite displacements in r²SCAN", "program": "Our DFT code for the forces and phonopy 4.13 for the interpolation, with our own scripts for the force constants and sums", "known_error": "In our tests of r²SCAN, 11 of 136 crystals with a measured structure had an imaginary mode, and in 7 crystals whose lowest mode was at 20i to 73i cm⁻¹, VASP's lay within 9 cm⁻¹ of it."}, "notes": ["The force constants are from frozen waves at 12 distinct wavevectors, on a superlattice that is at least 7 Å across.", "The electrons are smeared by 0.15 eV, which weakens any anomaly that comes from the Fermi surface.", "The zone's boundary is listed only where a wave doubles the cell.", "In a metal an imaginary mode can depend on the functional: in our test on a compound without moments, one of about 70i cm⁻¹ in r²SCAN was a real 75 in PBEsol.", "The k-points can move a metal's low modes far: in our tests a denser mesh raised one by half in one metal, and made a large imaginary one real in another.", "The dispersion's lines are in the reciprocal axes of the conventional cell, and run from Γ up to the wave that doubles the primitive cell. A point with * is interpolated, which is least sure for the lowest branches, and can make a real mode imaginary. On a superlattice under 10 Å across, a low mode with * can be off by half or more, as one was in our test of HfVGe.", "A negative frequency is an imaginary one.", "Wavevectors q are in the reciprocal axes of the conventional cell.", "The values leave out spin–orbit coupling."], "caution": "Some of these results are doubtful; see the notes after them.", "structure": {"cell": {"a": 2.761, "b": 3.952, "c": 8.308}, "sites": [["Mo", "2a", 0, 0, 0], ["Pt", "4i", 0, 0, 0.3367]], "relaxed_in": "r²SCAN", "starting_structure": "a calculated one from the Materials Project"}, "values": {"has_imaginary_modes": true, "most_imaginary_frequency_cm-1": -100, "most_imaginary_at": "q = (1/2, 1/2, 0)", "highest_frequency_cm-1": 232, "optical_frequencies_at_gamma_cm-1": [108, 146, 160, 160, 178, 181], "frequencies_at_zone_boundary_cm-1": {"q = (1/2, 1/2, 0)": [-100, 107, 124, 126, 152, 165, 171, 182, 200], "q = (1/2, 0, 1/2)": [-55, 117, 119, 131, 154, 176, 181, 183, 187], "q = (0, 0, 1)": [80, 87, 103, 126, 131, 146, 165, 208, 209], "q = (0, 1/2, 1/2)": [81, 94, 101, 103, 139, 154, 162, 202, 230]}, "dispersion_cm-1": {"(ζ, 0, 0)": {"ζ = 0": [0, 0, 0, 108, 145, 160, 160, 178, 181], "ζ = 1/4*": [70, 87, 125, 139, 148, 171, 175, 187, 195], "ζ = 1/2": [-45, 105, 117, 131, 160, 168, 184, 186, 190], "ζ = 3/4*": [96, 97, 128, 134, 142, 163, 189, 200, 204], "ζ = 1": [80, 87, 103, 126, 131, 146, 165, 208, 209]}, "(0, ζ, 0)": {"ζ = 0": [0, 0, 0, 108, 145, 160, 160, 178, 181], "ζ = 1/4*": [60, 61, 96, 99, 129, 143, 167, 183, 208], "ζ = 1/2": [82, 84, 92, 125, 127, 141, 178, 196, 231], "ζ = 3/4*": [79, 85, 91, 129, 136, 145, 177, 204, 221], "ζ = 1": [80, 87, 103, 126, 131, 146, 165, 208, 209]}, "(0, 0, ζ)": {"ζ = 0": [0, 0, 0, 108, 145, 160, 160, 178, 181], "ζ = 1/4*": [23, 33, 53, 107, 145, 157, 170, 180, 183], "ζ = 1/2": [46, 63, 95, 103, 146, 149, 171, 193, 194], "ζ = 3/4*": [66, 89, 96, 120, 138, 146, 165, 204, 206], "ζ = 1": [80, 87, 103, 126, 131, 146, 165, 208, 209]}}, "density_of_states": {"bin_width_cm-1": 20, "percent_of_modes": [0, 0, 1, 3, 12, 14, 13, 14, 17, 17, 6, 2], "percent_imaginary": 1.6}, "mean_frequency_cm-1": null, "zero_point_energy_meV_per_atom": null, "vibrational_entropy_J_per_K_mol_atoms": null, "isochoric_heat_capacity_J_per_K_mol_atoms": null}, "ground_state": {"method": "r²SCAN", "program": "our DFT code", "energy_above_hull_meV_per_atom": 0, "magnetic_order": "none"}, "notes_on_the_results": {"notes": ["The imaginary modes weren't calculated again with more k-points, although too few can make one where the bands are steep.", "There are imaginary modes at 4 of the 12 wavevectors that were calculated. The lowest calculated mode is 100i cm⁻¹ at q = (1/2, 1/2, 0). It has 89% of its kinetic energy on Mo and 11% on Pt, and moves the atoms mostly along a. Mo moves furthest. So the crystal, as calculated, would distort at 0 K, unless zero-point motion prevents it. Heat can make such a structure stable, which harmonic phonons can't show.", "The sums over the modes don't count as values, since they need every mode to be real. With every imaginary mode, which is 1.6% of all, taken as a real one of the same size, the sums over the zone give a mean frequency of 144 cm⁻¹, a zero-point energy of 26.8 meV per atom, and at 298 K an entropy of 35.9 and a heat capacity of 23.9 J/(K·mol of atoms)."]}, "run_times": {"this_property": ["Our DFT code, r²SCAN single point (3 atoms, 3,072 k-points): 6 s on 4 vCPUs (AMD EPYC).", "Our DFT code, r²SCAN single point, 38 runs: from 15 s (3 atoms, 3,072 k-points) to 1.9 min (12 atoms, 768 k-points) on 16 vCPUs, summing to 32 min.", "phonopy, phonon spectrum and thermal properties from given force constants (3 atoms): 2 s on 4 vCPUs (AMD EPYC).", "phonopy, phonon density of states from given force constants (3 atoms): 1 s on 4 vCPUs (AMD EPYC).", "phonopy, phonon dispersion from given force constants (3 atoms): 1 s on 4 vCPUs (AMD EPYC).", "Together these used 8.6 vCPU-hours."]}}